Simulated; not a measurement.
{"material": "GaN with La on 25% of the cation sites, stress-free", "series": ["GaN with 12 X on cation sites, in a cell of 48 formula units, stress-free: the element X changes", "GaN with n La on cation sites, in a cell of 48 formula units, stress-free: the number n changes"], "method": "Plane-wave PAW DFT in our DFT code, with static nuclei, in a neutral periodic cell of 48 formula units, Ga36La12N48. Structures were searched with the learned potential PET-MAD, which also proposed the steps, and relaxed on r²SCAN+rVV10's forces at the k-point (¼, ¼, ¼). Values in r²SCAN, PBEsol and LDA are each relaxed again in that functional, on its own lattice, and HSE06's are single points on the r²SCAN+rVV10 structures. Energies, gaps and charges are taken on four k-points that include Γ, after a search for lower electronic states, which also tries spin in the main method, and in the others if the gap is narrow. A gap is between the last filled and the first empty level there, a defect's included. The smooth cutoff is centred at 570 eV, or 510 eV in HSE06. The cell's size and c/a are free, and it keeps its hexagonal or cubic shape. The cations are in one fixed quasi-random arrangement. Coordinations are Hoppe's effective ones, with their weighted bond lengths. The layered structure is the wurtzite's own cell, relaxed with each column's mean buckling held at zero, so it needn't be a minimum. Rock salt and zinc blende have a quasi-random arrangement of their own. Two cells' levels are lined up by the mean electrostatic potential at their N atoms. There is no vibrational, surface or interface energy.", "known_errors": ["The checks against measurements give mean differences, for r²SCAN+rVV10 unless another method is named. Our marks were set beforehand. A value's is in brackets, and changes between compositions or stresses have to be within 50% of their size, with 80% going the right way.", "The lattice constant a, against AlScN and GaScN films: 0.8% off on 13 values (mark 1%); the changes are 31% off; 9 of 9 go the right way. This met our marks.", "The ratio c/a, against AlScN, AlBN, GaScN and ZnMgO films: 0.9% off on 20 values (mark 1.5%); the changes are 33% off; 12 of 12 go the right way. This met our marks.", "The HSE06 gap, against AlScN, AlBN, AlYN and ZnMgO films: 12% off on 13 values (mark 10%); the changes are 39% off; 7 of 8 go the right way. This missed our marks.", "The dopant's share past which rock salt is lower than wurtzite, against where it first appears in films: 33% off on 4 values (mark 25%). This missed our marks. It's 49% against 35 to 40% in AlScN, 37% against 58% in ZnMgO, and 19% against 30% in AlCrN.", "Other dopants weren't checked, nor the effects of vacancies or strain.", "VASP's r²SCAN+rVV10 differs by 1% on 7 energies (of 339 meV per formula unit on average).", "In undoped crystals, on 33 energies (of 350 meV per formula unit on average), the differences from the RPA are 3% for r²SCAN+rVV10, 5% for r²SCAN, 9% for PBEsol, 6% for LDA and 4% for HSE06.", "A doped cell's stress-free phases are searched twice, the second time harder. So a lower form may remain.", "Another quasi-random arrangement of the dopants changed 36 energies between phases by 5% on average, and 27 meV per formula unit at most."], "energy_over_the_wurtzite_phase_meV_per_formula_unit": {"layered hexagonal (held flat)": {"r²SCAN+rVV10": 377.4, "r²SCAN": 369.0, "PBEsol": 347.7, "LDA": 365.8, "HSE06": 372.6, "methods_agree_on_the_sign": "yes"}, "zinc blende": {"r²SCAN+rVV10": 72.9, "r²SCAN": 72.9, "PBEsol": 68.7, "LDA": 69.2, "HSE06": 78.9, "methods_agree_on_the_sign": "yes"}}, "lowest_of_these": {"r²SCAN+rVV10": "wurtzite", "r²SCAN": "wurtzite", "PBEsol": "wurtzite", "LDA": "wurtzite", "HSE06": "wurtzite"}, "changes": {"from": "GaN, stress-free", "the layered hexagonal (held flat) phase's energy over the wurtzite phase's, in meV per formula unit": {"r²SCAN+rVV10": -112.8, "r²SCAN": -126.4, "PBEsol": -120.4, "LDA": -121.2, "HSE06": -117.1, "methods_agree_on_the_sign": "yes"}, "the zinc blende phase's energy over the wurtzite phase's, in meV per formula unit": {"r²SCAN+rVV10": 59.2, "r²SCAN": 58.9, "PBEsol": 57.1, "LDA": 58.4, "HSE06": 60.0, "methods_agree_on_the_sign": "yes"}, "the wurtzite phase's gap, in eV": {"r²SCAN+rVV10": -0.83, "r²SCAN": -0.8, "PBEsol": -0.72, "LDA": -0.86, "HSE06": -0.9, "methods_agree_on_the_sign": "yes"}, "the wurtzite phase's last filled and first empty levels, in eV": {"HSE06": [0.0, -0.9]}}, "phases": {"wurtzite": {"search": "PET-MAD relaxed 51 starts, of which 51 kept this phase, and r²SCAN+rVV10 refined 2.", "r²SCAN+rVV10": {"a_A": 3.375, "c_A": 5.41, "c_over_a": 1.603, "mean_u": 0.3815, "least_and_most_buckling_of_a_column_A": [0.14, 0.82], "volume_per_cation_site_A3": 26.68, "by_element": {"Ga": {"coordination": 3.9, "bond_A": 1.973, "bader_charge_e": 1.61}, "La": {"coordination": 4.1, "bond_A": 2.369, "bader_charge_e": 1.84}, "N": {"coordination": 3.3, "bond_A": 1.996, "bader_charge_e": -1.67}}}, "r²SCAN": {"a_A": 3.385, "c_A": 5.424}, "PBEsol": {"a_A": 3.377, "c_A": 5.401}, "LDA": {"a_A": 3.345, "c_A": 5.355}, "gap_eV": {"r²SCAN+rVV10": 1.54, "r²SCAN": 1.56, "PBEsol": 1.17, "LDA": 1.27, "HSE06": 2.36}}, "layered hexagonal (held flat)": {"r²SCAN+rVV10": {"a_A": 3.52, "c_A": 5.092, "c_over_a": 1.447, "mean_u": 0.5, "least_and_most_buckling_of_a_column_A": [0.0, 0.0], "volume_per_cation_site_A3": 27.31, "by_element": {"Ga": {"coordination": 3.4, "bond_A": 1.954, "bader_charge_e": 1.6}, "La": {"coordination": 4.3, "bond_A": 2.389, "bader_charge_e": 1.86}, "N": {"coordination": 2.9, "bond_A": 1.973, "bader_charge_e": -1.67}}}, "r²SCAN": {"a_A": 3.486, "c_A": 5.39}, "PBEsol": {"a_A": 3.529, "c_A": 5.034}, "LDA": {"a_A": 3.503, "c_A": 4.961}, "gap_eV": {"r²SCAN+rVV10": 1.07, "r²SCAN": 1.02, "PBEsol": 0.67, "LDA": 0.8, "HSE06": 1.87}, "last_filled_and_first_empty_levels'_shifts_from_the_wurtzite_phase_eV": {"HSE06": [0.36, -0.14]}}, "rock salt": {"search": "PET-MAD relaxed 27 starts, of which 0 kept this phase, and r²SCAN+rVV10 refined 2.", "not_found": "In r²SCAN+rVV10 it distorted past our own limit of 0.40 Å rms. It ended 1.08 Å rms from that lattice's sites. That end lies at +330.5 meV per formula unit from the wurtzite phase."}, "zinc blende": {"search": "PET-MAD relaxed 51 starts, of which 51 kept this phase, and r²SCAN+rVV10 refined 2.", "r²SCAN+rVV10": {"a_A": 4.744, "volume_per_cation_site_A3": 26.69, "by_element": {"Ga": {"coordination": 3.9, "bond_A": 1.974, "bader_charge_e": 1.6}, "La": {"coordination": 4.0, "bond_A": 2.357, "bader_charge_e": 1.82}, "N": {"coordination": 3.3, "bond_A": 1.995, "bader_charge_e": -1.65}}}, "r²SCAN": {"a_A": 4.758}, "PBEsol": {"a_A": 4.743}, "LDA": {"a_A": 4.699}, "gap_eV": {"r²SCAN+rVV10": 1.45, "r²SCAN": 1.45, "PBEsol": 1.06, "LDA": 1.17, "HSE06": 2.27}, "last_filled_and_first_empty_levels'_shifts_from_the_wurtzite_phase_eV": {"HSE06": [0.01, -0.08]}}}, "r²SCAN+rVV10_structure_of_the_wurtzite_phase": {"cell_A": [[10.124, 0.0, 0.0], [0.0, 11.69, 0.0], [0.0, 0.0, 10.82]], "fractional_positions": {"Ga": "0.0029 0.0116 0.9908; 0.1566 0.2559 0.0027; 0.9938 0.1593 0.2444; 0.1612 0.4109 0.2373; 0.9883 0.0037 0.5004; 0.1337 0.2581 0.4926; 0.9836 0.1725 0.7450; 0.1489 0.4157 0.7516; 0.9977 0.4988 0.9905; 0.0096 0.6751 0.2580; 0.1557 0.9265 0.2692; 0.9842 0.4981 0.5045; 0.1496 0.7590 0.5065; 0.9828 0.6619 0.7394; 0.1495 0.9172 0.7429; 0.3214 0.1810 0.2704; 0.5087 0.4045 0.2692; 0.5120 0.2453 0.4866; 0.3299 0.4971 0.0095; 0.5031 0.7457 0.9944; 0.5157 0.9273 0.2657; 0.5167 0.7494 0.5112; 0.5156 0.9058 0.7414; 0.8347 0.2469 0.9863; 0.6768 0.1543 0.2677; 0.6841 0.9924 0.5016; 0.8302 0.2493 0.5074; 0.6743 0.1563 0.7345; 0.8407 0.4182 0.7508; 0.6644 0.5060 0.9966; 0.8348 0.7440 0.9867; 0.8496 0.9199 0.2536; 0.6806 0.5034 0.5121; 0.8342 0.7497 0.5051; 0.6840 0.6709 0.7506; 0.8475 0.9125 0.7418", "La": "0.1241 0.7593 0.0042; 0.3394 0.9943 0.0194; 0.5158 0.2690 0.0297; 0.3414 0.0008 0.4885; 0.3075 0.1568 0.7439; 0.5137 0.4016 0.7362; 0.3429 0.6704 0.2441; 0.3114 0.4877 0.4825; 0.3301 0.6795 0.7492; 0.6855 0.9909 0.9955; 0.8520 0.4067 0.2461; 0.6789 0.6787 0.2415", "N": "0.0053 0.0033 0.1823; 0.1506 0.2476 0.1871; 0.9852 0.1626 0.4311; 0.1101 0.4066 0.4122; 0.9960 0.0114 0.6823; 0.1230 0.2651 0.6740; 0.9973 0.1718 0.9315; 0.1597 0.4171 0.9391; 0.0343 0.5271 0.1683; 0.1587 0.7710 0.2192; 0.9924 0.6617 0.4409; 0.1345 0.9149 0.4451; 0.9967 0.5015 0.6868; 0.1260 0.7605 0.6884; 0.9650 0.6436 0.9152; 0.1546 0.9446 0.9186; 0.3325 0.0100 0.2468; 0.5058 0.2366 0.2459; 0.3155 0.2116 0.4474; 0.5302 0.4116 0.4522; 0.3334 0.9553 0.7013; 0.5117 0.2090 0.6624; 0.3218 0.1877 0.9573; 0.4961 0.4486 0.9418; 0.3388 0.4600 0.1973; 0.5055 0.7927 0.1670; 0.3310 0.6956 0.4795; 0.5385 0.9008 0.4401; 0.3080 0.4837 0.6929; 0.5353 0.7501 0.6864; 0.3341 0.6626 0.9883; 0.5071 0.8910 0.9157; 0.6789 0.9981 0.2155; 0.8266 0.2190 0.1706; 0.6789 0.1573 0.4469; 0.8277 0.4126 0.4617; 0.6817 0.9918 0.6887; 0.8265 0.2538 0.6882; 0.6809 0.1765 0.9116; 0.8311 0.4133 0.9440; 0.6469 0.4845 0.1775; 0.8721 0.7664 0.1685; 0.6739 0.6614 0.4565; 0.8399 0.9100 0.4380; 0.6981 0.5152 0.6933; 0.8354 0.7544 0.6847; 0.6699 0.6682 0.9448; 0.8735 0.8979 0.9216"}}, "notes_on_the_results": {"doubts": ["In the r²SCAN+rVV10 relaxation's own k-point and electronic state, the zinc blende phase lies at 70.6 meV per formula unit, and not 72.9."]}, "run_times": ["one phase's search with PET-MAD, and its r²SCAN+rVV10 relaxations in our DFT code, 3 runs (96 atoms): 216 to 1,286 s each on 4 vCPUs (AMD EPYC).", "one phase's search with PET-MAD, and its r²SCAN+rVV10 relaxations in our DFT code, 3 runs (96 atoms): 147 to 580 s each on 8 vCPUs (AMD EPYC).", "one route's r²SCAN+rVV10 relaxations and elastic bands in our DFT code, with starts and steps from PET-MAD (96 atoms): 2,117 s on 4 vCPUs (AMD EPYC).", "r²SCAN+rVV10 single points in our DFT code, with a search for lower electronic states and Bader charges (96 atoms): 546 s on 8 vCPUs (AMD EPYC).", "the phases, bands and saddle relaxed again in r²SCAN, in our DFT code, with steps from PET-MAD (96 atoms): 1,980 s on 4 vCPUs (AMD EPYC).", "r²SCAN single points in our DFT code, with a search for lower electronic states (96 atoms): 104 s on 8 vCPUs (AMD EPYC).", "the phases, bands and saddle relaxed again in PBEsol, in our DFT code, with steps from PET-MAD (96 atoms): 1,040 s on 4 vCPUs (AMD EPYC).", "PBEsol single points in our DFT code, with a search for lower electronic states (96 atoms): 237 s on 8 vCPUs (AMD EPYC).", "the phases, bands and saddle relaxed again in LDA, in our DFT code, with steps from PET-MAD (96 atoms): 912 s on 4 vCPUs (AMD EPYC).", "LDA single points in our DFT code, with a search for lower electronic states (96 atoms): 76 s on 8 vCPUs (AMD EPYC).", "HSE06 single points in our DFT code, with a search for lower electronic states (96 atoms): 88 s on one H200."]}